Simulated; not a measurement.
{"formula": "KBr·H2O", "space_group": "Pmma", "property": "spin–orbit splittings at the band edges", "method": {"name": "r²SCAN with spin–orbit coupling", "program": "dft", "known_error": "In our tests on 11 semiconductors with no atom heavier than tellurium, r²SCAN's split-off energies were typically 5% under the measured ones (in Carrier and Wei, arXiv:cond-mat/0403409), while its gaps are usually too narrow, and its spin splittings have had only one test against measurement (Sakano et al., arXiv:1205.3005)."}, "notes": ["The bands, and so the gap, were made self-consistent with spin–orbit coupling, with no atom moved.", "The crystal has an inversion, which with time reversal keeps every level twofold, so no band's spins are split.", "The remaining notes are on the crystal's structure and ground state.", "The gap in r²SCAN+rVV10 is typically 20 to 30% too narrow, by our tests."], "caution": "Some of these results are doubtful; see the notes after them.", "values": {"r²SCAN_gap_without_the_coupling_eV": 5.06, "r²SCAN_gap_with_the_coupling_eV": 4.94, "valence_top_at": "Γ", "conduction_bottom_at": "Γ", "valence_spin_splitting_meV": 0, "valence_spin_splitting_coefficient_α_eV_Å": 0, "conduction_spin_splitting_meV": 0, "conduction_spin_splitting_coefficient_α_eV_Å": 0}, "structure": {"cell": {"a": 8.012, "b": 4.582, "c": 5.496}, "sites": [["K", "2a", 0, 0, 0], ["O", "2e", 0.25, 0, 0.3363], ["H", "4k", 0.25, 0.1668, 0.4465], ["Br", "2f", 0.25, 0.5, 0.7737]], "relaxed_in": "r²SCAN+rVV10", "starting_structure": "a calculated one, made by putting other elements into a structure from the Materials Project or the Crystallography Open Database and relaxing it with the learned potential PET-OMat"}, "ground_state": {"method": "r²SCAN+rVV10", "program": "dft", "energy_above_hull_meV_per_atom": 30, "magnetic_order": "none"}, "notes_on_the_results": {"notes": ["Without the coupling, the valence edge at Γ has three levels within 116 meV. With it, the second pair of levels there lies 80 meV lower than the first, and the third 270 meV lower. The closest fit to one threefold level has a split-off energy of 215 meV. That doesn't count as a value, since without the coupling another level lies only 149 meV beyond them, and may be among those pairs.", "Without the coupling, the conduction edge isn't a threefold level that lies clear of the other bands, so it gets no split-off energy."]}, "run_times": {"this_property": ["r²SCAN single point, 2 runs (10 atoms): 11 s (48 k-points) and 15 s (180 k-points) on 4 vCPUs (Intel Xeon).", "r²SCAN single point with band energies, 2 runs (10 atoms, 48 k-points): 9 s (bands at 4 k-points) and 15 s (bands at 86 k-points) on 4 vCPUs (Intel Xeon).", "r²SCAN+SOC single point with band energies (10 atoms, 48 k-points, with a search for the band edges over many further k-points): 6 s on 16 vCPUs (Intel Xeon).", "Together these used 4.9 vCPU-minutes."]}}